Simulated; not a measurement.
{"formula": "Sr3CaHf4O12", "space_group": "Pm", "property": "doping limits", "method": {"name": "r²SCAN supercells of the charged native defects, at one k-point, corrected for their size, and set against HSE06's band edges", "program": "VASP 6.6.1, with our DFT code for the band edges and the permittivity, and pydefect 0.10.1 for the correction", "known_error": "Where two crystals' limits differed by 0.75 eV or more, the one with the lower value had reached the higher measured carrier density in 26 of 26 p-type pairs, mostly against three oxides, and 36 of 47 n-type ones, and in wide gaps the limits can be too hopeful by 0.7 eV or more."}, "notes": ["A limit is the Fermi level at which the first of these native defects costs nothing, and says nothing of whether a dopant dissolves or is shallow.", "The remaining notes are on the crystal's structure and ground state.", "The gap in r²SCAN is typically 20 to 30% too narrow, by our tests."], "caution": "Some of these results are doubtful; see the notes after them.", "structure": {"cell": {"a": 5.718, "b": 8.121, "c": 5.782, "beta": 90.16}, "sites": [["Sr", "1a", 0, 0, 0], ["Sr", "1a", 0.4846, 0, 0.507], ["Sr", "1b", 0.4981, 0.5, 0.4436], ["Ca", "1b", 0.9856, 0.5, 0.9306], ["Hf", "2c", 0.4928, 0.2525, 0.9738], ["Hf", "2c", 0.9938, 0.2519, 0.4712], ["O", "1a", 0.5635, 0, 0.9655], ["O", "1a", 0.9202, 0, 0.4485], ["O", "1b", 0.0655, 0.5, 0.5124], ["O", "1b", 0.3994, 0.5, 0.9856], ["O", "2c", 0.2092, 0.2093, 0.757], ["O", "2c", 0.2846, 0.2158, 0.2631], ["O", "2c", 0.7085, 0.2872, 0.6882], ["O", "2c", 0.7877, 0.3009, 0.1794]], "relaxed_in": "r²SCAN", "starting_structure": "a calculated one from the Materials Project"}, "values": {"host_band_gap_eV": 5.91, "p_type_limit_above_valence_band_eV": 1.11, "n_type_limit_below_conduction_band_eV": 0.31, "growth_for_these_limits": "the best for each doping"}, "ground_state": {"method": "r²SCAN", "program": "our DFT code", "energy_above_hull_meV_per_atom": 8, "magnetic_order": "none"}, "notes_on_the_results": {"notes": ["The limits are from vacancies of Sr, Ca, Hf and O; interstitial Sr, Ca, Hf and O; the antisites O on Sr, O on Ca, O on Hf, Sr on O, Ca on O, Hf on O, Hf on Sr, Hf on Ca, Sr on Hf and Ca on Hf. Of the sites of O, only three were calculated. Net charges are in brackets, with any spin. With its electrons paired, each is taken at its usual charges, or, if it has none, at growing charges of both signs, up to one that is too great for it, and beyond 4 only as far as its ions' full charges lead. Unpaired electrons are tried where one of those states has a level for them. A listed state needn't be the defect's stable one anywhere in the gap, and at a high charge may include carriers that the host traps beside it. The supercell has 80 atoms, and its images lie 11.4 Å apart. There, at one mean-value k-point, away from Γ, VASP relaxed 165 defect structures with PBEsol, and then, with r²SCAN, each defect's best at each charge that it held. A relaxation stops, often at its first step in the second functional, once it is predicted to gain under 4 meV more in the first or 8 meV in the second, and that gain is counted. One that runs out of steps may have up to 50 meV left. The size correction (after Kumagai and Oba) uses a static permittivity of 26 to 33 by axis.", "Aligned by the mean electrostatic potential, HSE06's valence-band top lies 0.75 eV below r²SCAN's, and its conduction-band bottom 0.29 eV above r²SCAN's, whose gap is 4.87 eV with the supercell's settings. These values leave out spin–orbit coupling, which narrows the ground state's gap by 0.09 eV. HSE06 can make a gap this wide too narrow, and both limits too hopeful. In our tests the limits were up to 0.7 eV too hopeful in main-group oxides and nitrides, and the gaps fell shortest in salts, while those of titanates and a tantalate were about right. The chemical potentials are bounded by the crystal's competing phases, calculated in our DFT code with r²SCAN at 0 K, and by O₂ at 1000 K and 1 bar, with free energies from CODATA and the NIST-JANAF tables. Any lower form of its own formula is ignored. These energies put the crystal 8 meV per atom above its competing phases of other formulas, which is within the functional's error, so it is taken as level with them, which narrows the chemical potentials' range or fixes them.", "p-type limit: 1.11 eV, counted from the valence-band top into the gap. With the Fermi level there, Hf on Ca (2+) costs nothing. This is with chemical potentials, counted from the elements at 0 K, of −5.33 eV for Sr, −5.34 eV for Ca, −9.63 eV for Hf and −1.10 eV for O, in equilibrium with O₂ gas at 1000 K and 1 bar, solid CaHfO₃ from the Materials Project, solid SrHfO₃ from the Materials Project and solid CaO from the Materials Project.", "In that growth, with the Fermi level at the valence-band top, the formation energies, in the order in which the donors would pin it, are −2.23 eV for Hf on Ca (2+), −2.18 eV for Hf on Sr (2+), −2.06 eV for the O vacancy (2+), −2.74 eV for interstitial Hf (4+), −3.26 eV for Hf on O (6+), −1.78 eV for Ca on O (4+), −1.36 eV for Sr on O (4+), −0.39 eV for interstitial Ca (2+), −0.64 eV for Hf on O (5+, spin 1/2), 0.63 eV for interstitial Sr (2+), 1.36 eV for interstitial Hf (3+, spin 1/2), 1.46 eV for Ca on O (3+, spin 1/2), 2.42 eV for Hf on O (4+), 2.35 eV for Sr on O (3+, spin 1/2), 1.51 eV for the O vacancy (+, spin 1/2), 6.73 eV for Hf on O (3+, spin 1/2), 4.95 eV for O on Sr (2+), 5.50 eV for Ca on O (2+), 6.45 eV for O on Hf (2+, spin 1), 6.51 eV for Sr on O (2+), 4.08 eV for O on Sr (+, spin 1/2), 5.41 eV for interstitial Ca (+, spin 1/2), 11.40 eV for Hf on O (2+, spin 1), 5.94 eV for O on Ca (+, spin 1/2), 6.02 eV for interstitial Sr (+, spin 1/2), 7.62 eV for O on Hf (+, spin 1/2) and 16.73 eV for Hf on O (+, spin 1/2). Where a defect costs more at a greater charge, by these energies it never takes that charge with the Fermi level in the gap. Hf on Ca (2+) has 8 O at 2.14 to 2.94 Å, where Ca had 8 O at 2.39 to 2.87 Å.", "n-type limit: 0.31 eV, counted from the conduction-band bottom into the gap. With the Fermi level there, the Ca vacancy (2−) and Ca on Hf (2−) cost nothing. This is with chemical potentials, counted from the elements at 0 K, of −0.55 eV for Sr, −0.56 eV for Ca, −0.03 eV for Hf and −5.90 eV for O, in equilibrium with solid CaHfO₃ from the Materials Project, solid SrHfO₃ from the Materials Project and solid Hf₆O (structure by analogy). The limit depends on how stable solid Hf₆O really is, for which only a predicted structure was used.", "In that growth, with the Fermi level at the conduction-band bottom, the formation energies, in the order in which the acceptors would pin it, are −0.62 eV for the Ca vacancy (2−), −0.62 eV for Ca on Hf (2−), −0.51 eV for the Sr vacancy (2−), 0.31 eV for the Hf vacancy (4−), 0.56 eV for O on Sr (4−), 0.91 eV for O on Ca (4−), 1.82 eV for O on Hf (6−), 0.73 eV for interstitial O (2−), 0.83 eV for Sr on Hf (2−), 4.67 eV for O on Hf (5−, spin 1/2), 3.39 eV for O on Sr (3−, spin 1/2), 3.62 eV for O on Ca (3−, spin 1/2), 4.75 eV for the Hf vacancy (3−, spin 1/2), 7.26 eV for O on Hf (4−), 7.79 eV for Hf on O (4−), 8.63 eV for Sr on O (4−), 9.06 eV for Ca on O (4−), 8.54 eV for Ca on O (3−, spin 1/2), 6.25 eV for O on Sr (2−), 6.28 eV for O on Ca (2−), 7.37 eV for Hf on O (2−), 11.15 eV for O on Hf (3−, spin 1/2), 3.94 eV for interstitial O (−, spin 1/2), 9.36 eV for Sr on O (2−), 4.93 eV for Ca on Hf (−, spin 1/2), 6.28 eV for Sr on Hf (−, spin 1/2), 14.60 eV for O on Hf (2−), 7.36 eV for Hf on O (−, spin 1/2), 8.47 eV for Ca on O (−, spin 1/2), 9.46 eV for Sr on O (−, spin 1/2), 11.68 eV for O on Sr (−, spin 1/2) and 18.81 eV for O on Hf (−, spin 1/2). Where a defect costs more at a greater charge, by these energies it never takes that charge with the Fermi level in the gap. Around the Ca vacancy (2−), its 8 nearest O (at first 2.39 to 2.87 Å away) move about 0.2 Å outwards.", "O on Sr (4+), O on Sr (3+), O on Ca (2+), O on Hf (4+), O on Hf (3+), Sr on O (5+), the Ca vacancy (−) and O on Ca (−) are left out, since each doesn't hold that charge here, and takes electrons from the valence band or from distant atoms. Sr on O (3−), Ca on O (2−) and Hf on O (3−) are left out, since each doesn't hold that charge here, and gives electrons to the conduction band or to distant atoms. Whether a defect holds a charge was tested only in PBEsol or r²SCAN, so a state that is left out might be held with the Fermi level between r²SCAN's band edge and HSE06's. One of the runs for O on Hf (6−) gave no usable energy, so a cheaper form may have been missed. A hole or an electron in a wide orbital that is made of a band's own states is taken to move with that band's edge from r²SCAN to HSE06. The formation energies above include that change, which is 0.29 eV for interstitial Ca (+, spin 1/2), 1.50 eV for O on Sr (2+), 0.75 eV for O on Ca (+, spin 1/2), 0.75 eV for O on Sr (−, spin 1/2), 0.75 eV for Sr on Hf (−, spin 1/2), 0.59 eV for Ca on O (4−), 0.29 eV for Ca on O (−, spin 1/2), 0.29 eV for Ca on O (3−, spin 1/2) and 0.75 eV for Ca on Hf (−, spin 1/2)."]}, "run_times": {"this_property": ["Our DFT code, r²SCAN single point (20 atoms, 36 k-points): 29 s on 4 vCPUs (Intel Xeon).", "Our DFT code, HSE06 single point with band energies (20 atoms, 24 k-points, bands at 1 k-point): 89 s on 16 vCPUs (Intel Xeon).", "Our DFT code, r²SCAN single point with band energies (20 atoms, 64 k-points, bands at 4 k-points): 43 s on 4 vCPUs (Intel Xeon).", "Our DFT code, r²SCAN DFPT Γ-point phonons, permittivity and Born charges with their ground state (20 atoms, 36 k-points, further k-points of its own for the field's response): 1.8 min on 16 vCPUs (Intel Xeon).", "pydefect, finite-size charge corrections, 228 runs: 1 to 4 s each on 4 vCPUs, summing to 7.4 min.", "Its runs, timed or not, include those on the perfect crystal, and any on an element, but not those behind its hull of competing phases."]}}